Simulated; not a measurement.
{"formula": "Ba3SnO", "space_group": "Pm-3m", "property": "dilute substitutional solute", "of": {"solute": "Al"}, "method": {"name": "r²SCAN+rVV10 supercell, relaxed in a fixed cell and corrected for its strain", "program": "dft", "known_error": "In pure non-magnetic metals, plain r²SCAN missed 22 measured heats of solution by 0.13 eV on average and up to 0.5, 32 changes of volume by 0.6 Å³ and up to 3.8, with transition metals' the worst, and 18 bindings with a vacancy by 0.07 eV and up to 0.2, and all three heats at saturation were 0.3 to 0.7 eV too high; no compound was checked."}, "notes": ["One atom of Al took the place of one of Sn or Ba or O in a supercell of 50 atoms that repeats every 12.2 Å, and the atoms were relaxed in the fixed cell. Each of three unlike sites was calculated.", "Only the kinds of vacancy beside the solute were calculated, and the host's commonest may be another.", "The values leave out spin–orbit coupling."], "caution": "The crystal's structure or ground state is in some doubt; see the notes after the results.", "structure": {"cell": {"a": 5.436}, "sites": [["Ba", "3c", 0, 0.5, 0.5], ["Sn", "1a", 0, 0, 0], ["O", "1b", 0.5, 0.5, 0.5]], "relaxed_in": "r²SCAN+rVV10", "starting_structure": "a measured one from the Crystallography Open Database"}, "values": {"replaces": "Sn", "heat_of_solution_from_its_element_eV": -0.4, "chemical_potential_of_the_replaced_atom_for_that_heat_from_its_element_eV": -2.71, "heat_of_solution_at_saturation_eV": 0.25, "change_of_volume_Å3_per_solute_atom": 1.3, "strongest_binding_with_a_neighbouring_vacancy_eV": 0.17, "that_vacancy_is_of": "Ba"}, "ground_state": {"method": "r²SCAN+rVV10", "program": "dft", "energy_above_hull_meV_per_atom": 0, "magnetic_order": "none"}, "notes_on_the_results": {"notes": ["Its heat of solution on Sn is −0.40 eV, counted from fcc Al (space group Fm-3m), so dissolving it gives off heat. That is for the growth of the host that favours the solute most, with a chemical potential, counted from the element at 0 K, of −2.71 eV for Sn, in equilibrium with elemental Ba and solid BaO from the Materials Project. The heat would be 1.14 eV on Ba and 4.24 eV on O, in the growth that favours each. So those differences needn't be site preferences. The Al prefers the site of Sn to that of Ba by 2.50 eV where the host is grown poorest in Sn, the site of Ba to that of Sn by 0.41 eV where it is poorest in Ba, and the site of Sn to that of Ba by 2.16 eV where it is poorest in O. At saturation the heat on Sn is 0.25 eV, with chemical potentials, counted from the elements at 0 K, of −0.55 eV for Al and −2.62 eV for Sn, in equilibrium with elemental Ba, solid Ba₄Al₅ from the Materials Project and solid Ba₃AlO₄ from the Materials Project. The higher the heat at saturation, the less dissolves.", "With the Al on Sn, relaxing moves the nearest atoms: 12 Ba by under 0.01 Å. The Al stays on the site, and as nearest neighbours has 12 Ba at 3.84 Å. By the cell's stress and the host's bulk modulus, each atom of Al would swell the crystal by 1.3 Å³, or 4% of a mean atom's volume. This state has no moments, and no run started with one on the solute.", "On Ba the Al would change the volume by −9.9 Å³, ends 0.55 Å off the site, and has 1 O at 1.81 Å.", "Its binding energy with a vacancy of Ba at 3.84 Å is 0.17 eV, so they attract. There the Al, which is on Sn, moves 0.19 Å away from the empty site. That is counted from the solute and the vacancy in cells of their own, with every cell corrected for its strain. In the cell that gives the binding of 0.17 eV, one Sn lies 6.7 Å away, about as far as the supercell reaches, yet its bond to one Ba, which is 6.7 Å from the defect, goes from 3.84 to 3.73 Å. So the distortion may be that of the defect and its copies together, and a lone one's may differ.", "With the Al on O, a check fails. One Sn lies 9.0 Å away, about as far as the supercell reaches, yet its bond to one Ba, which is 6.1 Å from the defect, goes from 3.84 to 3.58 Å. So the distortion may be that of the defect and its copies together, and a lone one's may differ. That bears only on a much dearer site's figure.", "No site between the atoms was calculated. Each cell was relaxed again after the Al, or a lone vacancy's neighbour, had been pushed 0.3 Å off its place, so that no symmetry could hold it. That lowered the cell's energy by 0.73 eV for the lone Al on Ba, and the results above are for that form. A lower form may still have been missed. Zero-point motion and the entropy of vibrations are left out.", "The remaining notes are on the crystal's structure and ground state.", "The ground state's bands, in r²SCAN+rVV10, touch or overlap only slightly, and that functional can close a real gap."]}, "run_times": {"this_property": ["Choice of a supercell: 3 s on 16 vCPUs (AMD EPYC).", "r²SCAN+rVV10 single point (5 atoms, 1,000 k-points): 81 s on 4 vCPUs (Intel Xeon 6975P-C).", "r²SCAN+rVV10 single point, 8 runs: from 21 s (5 atoms, 1,000 k-points) to 3.7 min (49 atoms, 100 k-points) on 16 vCPUs (AMD EPYC), summing to 16 min.", "r²SCAN+rVV10 relaxation in a fixed cell, 15 runs (18 k-points): from 39 s (50 atoms, 3 steps) to 2.3 min (50 atoms, 9 steps) on 16 vCPUs (AMD EPYC), summing to 20 min.", "r²SCAN+rVV10 relaxation in a fixed cell (49 atoms, 18 k-points, 6 steps): 54 s on 16 vCPUs (AMD EPYC).", "Together these used 10 vCPU-hours.", "Its runs, timed or not, include those on the perfect crystal, but not any shared ones behind its elements' energies and its competing phases."]}}